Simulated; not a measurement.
{"formula": "Lu2Ge2O7", "space_group": "P4_12_12", "property": "lattice thermal conductivity", "of": {"temperature_K": 600}, "method": {"name": "the phonons' Boltzmann equation with three-phonon, four-phonon and isotope scattering, and wave-like tunnelling between branches, on forces from r²SCAN", "program": "The DFT code, phono3py 4.13 and FourPhonon 1.3, with our own scripts for the force constants", "known_error": "In our test of r²SCAN near 300 K on 7 crystals with such strongly damped phonons, it was typically a factor of 1.4 from the measured value, and mostly too low."}, "notes": ["The conductivity is a mean over directions, for the perfect lattice as it is at 0 K, whether or not that survives to this temperature.", "The force constants were fitted to the forces in 36 randomly displaced supercells, with Born charges found by perturbation theory with r²SCAN.", "The strongest bonds set the cubic forces' share, which says little of a loosely held atom.", "The carriers' medians are weighted by the heat that each mode carries, and that of the free path needn't be the product of the other two. These medians follow whichever modes still carry the heat, so more scattering can raise them.", "Branches are counted from the lowest at each wavevector.", "The phonons' mesh has 75 wavevectors, and a listed mode's share of the heat is that of all its equivalent wavevectors together. The modes nearest Γ also stand for the longer waves that the mesh misses, so their shares, and those of the lowest frequencies, depend on the mesh.", "Tunnelling between branches is in the conductivity, and is left out of the shares of the heat and of the medians.", "The grains' walls are taken to scatter every phonon.", "Wavevectors q are in the reciprocal axes of the conventional cell.", "The remaining notes are on the crystal's structure and ground state.", "A real form can lie above another if it is made at high pressure or temperature. DFT can also misrank two forms, as r²SCAN puts rutile above anatase, and hcp Co above bcc.", "The gap in r²SCAN is typically 20 to 30% too narrow, by our tests."], "caution": "Some of these results are doubtful; see the notes after them.", "values": {"conductivity_W_per_m_K": 2.6, "conductivity_by_axis_W_per_m_K": null, "isotopically_pure_conductivity_W_per_m_K": 2.6, "conductivity_in_100_nm_grains_W_per_m_K": 2.1, "frequency_below_which_heat_is_carried_in_100_nm_grains_cm-1": {"50%": 57, "90%": 119}, "percent_of_heat_by_the_lowest_three_branches_in_100_nm_grains": 64, "lattice_thermal_diffusivity_mm2_per_s": 0.85, "isochoric_heat_capacity_MJ_per_m3_K": 3.01, "heat_carriers": {"median_free_path_nm": 23, "median_speed_km_per_s": 2.6, "median_lifetime_ps": 7.1, "percent_of_heat_capacity_that_carries_half_the_heat": 0.57}, "frequency_below_which_heat_is_carried_cm-1": {"50%": 54, "90%": 102}, "percent_of_heat_by_frequency_cm-1": {"0 to 40": 29, "40 to 60": 34, "60 to 80": 23, "80 to 100": 4, "100 to 120": 3, "120 to 140": 2, "140 to 160": 1, "over 160": 5}, "percent_of_heat_by_branch": {"1": 27, "2": 29, "3": 13, "4": 4, "5": 10, "6": 4, "7 to 132": 13}, "modes_that_carry_the_most_heat": [{"branch": 2, "at": "q = (1/5, 0, 0)", "equivalent_wavevectors": 4, "frequency_cm-1": 28, "speed_km_per_s": 2.6, "lifetime_ps": 31, "percent_of_heat": 8.6}, {"branch": 3, "at": "q = (1/5, 0, 0)", "equivalent_wavevectors": 4, "frequency_cm-1": 59, "speed_km_per_s": 4.9, "lifetime_ps": 7.4, "percent_of_heat": 7.0}, {"branch": 1, "at": "q = (1/5, 0, 1/3)", "equivalent_wavevectors": 8, "frequency_cm-1": 35, "speed_km_per_s": 2.4, "lifetime_ps": 16, "percent_of_heat": 6.2}, {"branch": 2, "at": "q = (1/5, 0, 1/3)", "equivalent_wavevectors": 8, "frequency_cm-1": 48, "speed_km_per_s": 3.3, "lifetime_ps": 8.3, "percent_of_heat": 6.0}, {"branch": 1, "at": "q = (1/5, 0, 0)", "equivalent_wavevectors": 4, "frequency_cm-1": 26, "speed_km_per_s": 2.6, "lifetime_ps": 21, "percent_of_heat": 5.5}, {"branch": 5, "at": "q = (1/5, 0, 1/3)", "equivalent_wavevectors": 8, "frequency_cm-1": 72, "speed_km_per_s": 4.2, "lifetime_ps": 4.3, "percent_of_heat": 5.1}, {"branch": 2, "at": "q = (1/5, 1/5, 1/3)", "equivalent_wavevectors": 8, "frequency_cm-1": 55, "speed_km_per_s": 3.1, "lifetime_ps": 7.1, "percent_of_heat": 4.0}, {"branch": 1, "at": "q = (1/5, 1/5, 1/3)", "equivalent_wavevectors": 8, "frequency_cm-1": 54, "speed_km_per_s": 2.9, "lifetime_ps": 8.0, "percent_of_heat": 4.0}], "heat_capacity_weighted_anharmonic_linewidth_percent_of_frequency": 4.2, "cubic_forces_at_classical_thermal_displacements_percent_of_harmonic": 20, "four_phonon_percent_of_heat_carrying_phonons_scattering": 12, "tunnelling_percent_of_conductivity": 25}, "structure": {"cell": {"a": 6.726, "c": 12.235}, "sites": [["Lu", "8b", 0.1271, 0.3559, 0.1143], ["Ge", "8b", 0.101, 0.1496, 0.6322], ["O", "4a", 0.8045, 0.8045, 0], ["O", "8b", 0.0362, 0.0783, 0.871], ["O", "8b", 0.0646, 0.6624, 0.1793], ["O", "8b", 0.1429, 0.3216, 0.2938]], "relaxed_in": "r²SCAN", "starting_structure": "a calculated one from the Materials Project"}, "ground_state": {"method": "r²SCAN", "program": "dft", "energy_above_hull_meV_per_atom": 18, "magnetic_order": "none"}, "notes_on_the_results": {"notes": ["The values by direction aren't settled, since the mesh of phonons is too coarse for them.", "The conductivity would be 12% higher without four-phonon scattering, and unchanged in the relaxation-time approximation.", "Our own correction for the longest sound waves, which phono3py's mesh samples poorly, gives 18% of the conductivity.", "Tunnelling isn't calculated again for the mean values without four-phonon scattering, with one isotope of each element and in grains, but is held at 0.63 W/(m K).", "By the fitted force constants, the lowest optical mode at Γ is 59 cm⁻¹, moving the atoms mostly perpendicular to c, with 68% of its kinetic energy on Lu, 17% on Ge and 14% on O; and the lowest mode of the waves that double the cell, at Z, is 35 cm⁻¹, moving the atoms mostly perpendicular to c, with 62% of its kinetic energy on Lu, 21% on Ge and 17% on O. Under 40 cm⁻¹ the fit can be off by tens of cm⁻¹, and can hide a weak instability.", "At 600 K its phonons are strongly damped. Heat then also shifts their frequencies, which is left out, and can change the value by a third or more.", "A separate calculation of its harmonic spectrum, by frozen waves, found no imaginary mode at its own wavevectors.", "The remaining notes are on the crystal's structure and ground state.", "The crystal lies 18 meV per atom above another structure of this formula, one built by analogy with a form of Ho₂Ge₂O₇, in space group Fd-3m."]}, "run_times": {"this_property": ["Drawing of randomly displaced supercells: 5 s on 4 vCPUs (AMD EPYC).", "r²SCAN single point, 40 runs: from 17 s (132 atoms, 2 k-points) to 2.4 min (220 atoms, 6 k-points) on 16 vCPUs, summing to 30 min.", "r²SCAN DFPT permittivity and Born charges with their ground state (44 atoms, 16 k-points, further k-points of its own for the field's response): 62 s on 16 vCPUs (AMD EPYC).", "phono3py and FourPhonon, phonon Boltzmann transport with three-phonon scattering and randomly sampled four-phonon processes, after a fit of force constants to given forces (44 atoms, 75 three-phonon q-points): 4.5 min on 16 vCPUs (Intel Xeon).", "Together these used 9.5 vCPU-hours."]}}